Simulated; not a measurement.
{"material": "amorphous Al₀.₆Zr₀.₄O₁.₇ on monolayer MoSe₂", "family": "amorphous insulators on monolayer channels", "design": {"channel": "MoSe2", "host": "Al", "guest": "Zr", "share": 0.4, "nitrogen": 0}, "what": "band alignment of amorphous Al₀.₆Zr₀.₄O₁.₇ and monolayer MoSe₂, as the mean of 16 stacks", "method": "A stack is periodic, with one perfect trigonal prismatic sheet of 12 formula units between the two faces of a film of the insulator. The film was melted and quenched alone by the learned potential PET-MAD, with every mass set to 25 u, and four hydrogens on each face, which extra anions balance (two H₂O in an oxide). Restraints kept it within 21 Å, the anions apart, and each hydrogen on an anion near its face. That potential, with D3's dispersion, laid the sheet on the film and set the stack's height. Then r²SCAN+rVV10 relaxed its atoms for up to about eight steps at Γ, and r²SCAN at one other k-point lined up the sheet and the film's middle by the potentials at their atoms. The insulator's edges are medians over 6 cells of the glass alone, which PET-MAD quenched and r²SCAN relaxed. They are from PBE0 with 1/ε∞ of exact exchange, in one snapshot of PET-MAD's zero-point and 300 K vibrations. The sheet is cut from the 2H crystal, as r²SCAN+rVV10 relaxes that. Its edges are the free sheet's in HSE06, each moved as spin–orbit coupling moves r²SCAN's. The code is our DFT code, but for the crystal, the spin–orbit shifts and the glass's ε∞, which are VASP's. The optical permittivity is from r²SCAN in VASP.", "check_against_measurements": {"summary": "This method failed its check, against 20 barriers for holes by photoemission on MoS₂ and WS₂ of one or more layers. A change of insulator was 1.31 eV off (root mean square), where 0.5 was allowed and predicting no change gives 1.28. The values were 1.0 eV off, and the worst, one each of TiO₂ and ZnO, 2.5 eV. Three changes of channel on silica were 0.95 eV off, against 0.57. Six conduction edges by internal photoemission were from 0.4 eV too low to 1.4 eV too high. These figures are from before hydrogen was tethered to the anions in the melt. The channel's gap, which the barrier for electrons subtracts, is unchecked, as are the density, the permittivity and the bonds.", "properties": {}}, "caveats": ["The barriers rest on the dipoles of the film's faces, which the potential and the assumed amount of hydrogen set, and the standard errors leave that out. The potential feels no long-range field, and nothing keeps a film unpolarised. So a stack's barriers are for the film's middle, between faces whose own can differ by 2 eV. An insulator that is grown on a sheet may meet it quite differently, and its screening of the sheet's gap isn't included.", "A stack has a gap if r²SCAN gives it over 0.3 eV at its one k-point. The others are averaged in, and the mean is unsound if they are the majority.", "By our own rule, a cell is partly crystallised if its cations' strongest Bragg peak is over half a perfect crystal's. Glassy ones have 0.15 to 0.4 of it, and some lie between.", "The hybrid's gaps of these glasses can miss those of real films by about 2 eV either way. Silica's is 9.9 eV against a measured 8.9 (Afanas'ev and Stesmans, 2000).", "The quick quench leaves defects in some films, such as molecules of water, or silicon with under four anions."], "percent_of_stacks_with_a_gap": 100.0, "channel_gap_ev": 1.799, "values": {"electron_barrier_ev": 1.943, "hole_barrier_ev": 2.895, "insulator_gap_ev": 6.637, "density_g_cm3": 4.009, "optical_permittivity": 3.429}, "standard_errors_of_sampling": {"electron_barrier_ev": 0.126, "hole_barrier_ev": 0.096, "insulator_gap_ev": 0.129, "density_g_cm3": 0.057, "optical_permittivity": 0.051}, "standard_deviation_between_stacks_ev": 0.33, "with_the_glass_edges_from": {"r2scan": {"electron_barrier_ev": 1.193, "hole_barrier_ev": 1.601}, "hse06": {"electron_barrier_ev": 1.521, "hole_barrier_ev": 2.395}, "dielectric_dependent_pbe0_at_rest": {"electron_barrier_ev": 1.962, "hole_barrier_ev": 3.083}}, "partly_crystallised_but_counted_with_the_rest": {"stacks": "0 of 16", "cells_of_the_glass": "0 of 6"}, "estimate_for_four_sheets": {"how": "No such stack was calculated. Four free sheets' edges are placed by the potentials at their outermost sheet's atoms, in the monolayer's line-up. They are from a 6×6 k-mesh, which can widen the gap by about 0.1 eV.", "electron_barrier_ev": 1.982, "hole_barrier_ev": 3.116, "channel_gap_ev": 1.539}, "definitions": "The barrier for holes is the channel's valence edge less the insulator's, and that for electrons is the insulator's conduction edge less the channel's. By our own rule, the glass's valence edge passes over one filled level for every 20 anions, which in oxides usually puts it 0.2 to 0.7 eV under the highest, and with nitrogen can put it further. Its conduction edge passes over up to as many empty levels that are spread over fewer than ten atoms.", "run_times": ["r²SCAN and HSE06 on the channel in our DFT code, 2 runs (3 to 12 atoms): 10 to 58 s each on 16 vCPUs (AMD EPYC).", "melt, quench and vibrations of the glass with PET-MAD, 6 runs (108 atoms): 985 to 3,198 s each on 4 vCPUs (AMD EPYC, Intel Xeon).", "r²SCAN relaxation of the glass in our DFT code, 6 runs (108 atoms): 69 to 282 s each on 16 vCPUs (AMD EPYC, Intel Xeon).", "levels of the glass in our DFT code, once with HSE06 and twice with dielectric-dependent PBE0, 6 runs (108 atoms): 236 to 320 s each on 16 vCPUs (AMD EPYC).", "melt and quench of the film with PET-MAD, 16 runs (147 atoms): 2,376 to 3,524 s each on 4 vCPUs (AMD EPYC).", "relaxation of the sheet on the film with PET-MAD and D3, 16 runs (183 atoms): 466 to 1,079 s each on 4 vCPUs (AMD EPYC).", "r²SCAN+rVV10 relaxation of the stack in our DFT code, 16 runs (183 atoms): 92 to 202 s each on 16 vCPUs (AMD EPYC, Intel Xeon)."]}